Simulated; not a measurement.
{"formula": "BeS", "space_group": "F-43m", "property": "second-order optical susceptibility", "method": {"name": "r²SCAN perturbation theory to third order, for the electrons at low frequency with the ions held", "program": "The DFT code, with our own scripts for the figures over directions", "known_error": "In our tests on 17 crystals with gaps over 1.5 eV in r²SCAN, a main entry was typically 15% from the one measured with infrared light and at worst 3 times it, in NaNO₂, and small entries were far rougher."}, "notes": ["The response has local fields but no excitons, and keeps r²SCAN's own gap, which is about 3.9 eV on its k-mesh, though a mesh can miss the band edges.", "d is half of χ⁽²⁾, in Voigt's notation with x, y and z along a, b and c. Symmetry, and Kleinman's at low frequency, gives the entries that aren't listed, and all change sign in the inverted crystal.", "A powder's d is Kurtz and Perry's root mean square over orientations, which ignores phase matching. The largest d is a size, without its sign.", "A direction in square brackets is a lattice vector's.", "The remaining notes are on the crystal's structure and ground state.", "The gap in r²SCAN is typically 20 to 30% too narrow, by our tests."], "values": {"powder_d_pm_per_V": 2.26, "largest_d_with_pump_and_harmonic_polarised_alike_pm_per_V": 3.09, "light_polarised_for_that_d": "along [111]", "d_pm_per_V": {"d14": 2.68}, "refractive_index": 2.222, "miller_ratio_pm_per_V": 0.037}, "structure": {"cell": {"a": 4.869}, "sites": [["Be", "4a", 0, 0, 0], ["S", "4c", 0.25, 0.25, 0.25]], "relaxed_in": "r²SCAN", "starting_structure": "a measured one from the Crystallography Open Database"}, "ground_state": {"method": "r²SCAN", "program": "dft", "energy_above_hull_meV_per_atom": 0, "magnetic_order": "none"}, "notes_on_the_results": {"notes": ["Miller's ratio is the powder's d over the cube of the mean linear susceptibility. The run bounds its own numerical error at 0.01 pm/V in an entry of d."]}, "run_times": {"this_property": ["r²SCAN DFPT Raman tensors and χ⁽²⁾ with their ground state (2 atoms, 5×5×5 k-mesh, 10×10×10 k-mesh for the field's response in a reduced basis): 22 s on 16 vCPUs (AMD EPYC)."]}}